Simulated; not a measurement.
{"material": "amorphous La₂Si₂O₇ on SiGe", "family": "amorphous insulators on silicon, germanium and other cubic channels", "design": {"channel": "SiGe", "host": "Si", "guest": "La", "share": 0.5, "nitrogen": 0}, "what": "one periodic stack of amorphous La₂Si₂O₇ and SiGe(001), with two interfaces", "formula": "La22Ge44O93Si66", "method": "A stack is periodic, with two abrupt interfaces on SiGe(001), and has no native oxide, interlayer, hydrogen or fixed charge. The insulator has just enough extra anions to take the electrons of the faces' cut bonds. The channel is an unstrained, ordered cell of eight atoms, and not a random alloy. The insulator was melted and quenched between the faces by the learned potential PET-MAD, with every mass set to 25 u, under restraints that keep the channel whole, its back bonds free of anions, the anions apart and the film unpolarised. Then r²SCAN relaxed it for up to about eight steps at one k-point, with the channel's inner planes held, and lined up the two sides by the potentials at their atoms. The insulator's edges are medians over 6 cells of the glass alone, which PET-MAD quenched and r²SCAN relaxed. They are from PBE0 with 1/ε∞ of exact exchange, in one snapshot of PET-MAD's zero-point and 300 K vibrations. The channel's edges are HSE06's at r²SCAN's lattice, with the valence edge raised as spin–orbit coupling raises r²SCAN's. The code is our DFT code, but for the channel's lattice and spin–orbit shift and the glass's ε∞, which are VASP's.", "check_against_measurements": {"summary": "This method failed its check, against internal photoemission from one group on 12 channels and photoemission from seven groups on silicon. Between channels, a change in the insulator's conduction edge over the channel's valence edge was 0.68 eV off (root mean square), where 0.5 was allowed and predicting no change gives 0.70. A change of insulator was 0.69 eV off for electrons, against 0.64, and 0.87 for holes, against 0.92. Without silica, both were about twice as far off as predicting no change. Against internal photoemission, the conduction edges of insulators other than silica lay 0.5 eV too low on silicon, on average, and 0.5 eV too high on germanium. Barriers for holes were 0.7 eV too high on average, and Al₂O₃'s and HfO₂'s on silicon 0.9 to 2.3 eV too high. Nine of the alloy channels weren't compared, SiGe among them. The channel's gap, which the barrier for electrons subtracts, is unchecked, as are the density, the permittivity and the bonds.", "properties": {}}, "caveats": ["The potential feels no long-range field, and it sets where the ions near the interface end up, and so the interface's dipole. Melting eight pairs again in r²SCAN moved their mean barriers by up to 0.7 eV, and the standard errors leave that out.", "A stack has a gap if r²SCAN gives it over 0.3 eV at its one k-point. The others are averaged in, and the mean is unsound if they are the majority.", "By our own rule, a cell is partly crystallised if its cations' strongest Bragg peak is over half a perfect crystal's. Glassy ones have 0.15 to 0.4 of it, and some lie between.", "The hybrid's gaps of these glasses can miss those of real films by about 2 eV either way. Silica's is 9.9 eV against a measured 8.9 (Afanas'ev and Stesmans, 2000)."], "this_stack": {"electron_barrier_ev": 3.921, "hole_barrier_ev": 1.954, "r2scan_gap_at_one_k_point_ev": 0.467}, "mean_of_all_stacks": {"electron_barrier_ev": 2.935, "hole_barrier_ev": 2.938, "percent_with_a_gap": 80.0}, "partly_crystallised": false, "strongest_bragg_peak_of_the_cations": 0.183, "mean_atom_of_the_channel_faces": {"bonds_to_insulator_anions": 1.938, "bonds_to_insulator_cations": 0.0, "bonds_along_the_face": 0.0, "share_with_under_four_bonds": 0.062}, "largest_force_left_ev_angstrom": 0.111, "quench_ps": 14.1, "structure_from_learned_potential": {"lattice_angstrom": [[11.106, 0.0, 0.0], [0.0, 11.106, 0.0], [0.0, 0.0, 32.489]], "sites_fractional": [["Si", 0.997, 0.9699, 0.4325], ["Ge", 0.2764, 0.2645, 0.4194], ["Si", 0.029, 0.5085, 0.4314], ["Ge", 0.2382, 0.7388, 0.4402], ["Si", 0.5297, 0.0008, 0.432], ["Ge", 0.7252, 0.2315, 0.426], ["Si", 0.4809, 0.4767, 0.4267], ["Ge", 0.7757, 0.7728, 0.4275], ["Si", 0.1263, 0.3803, 0.383], ["Ge", 0.3918, 0.1099, 0.3849], ["Si", 0.1284, 0.8637, 0.3872], ["Ge", 0.3758, 0.632, 0.3888], ["Si", 0.6165, 0.3722, 0.3823], ["Ge", 0.8879, 0.1201, 0.3899], ["Si", 0.6312, 0.8783, 0.3839], ["Ge", 0.8871, 0.6189, 0.3873], ["Si", 0.0026, 0.2497, 0.3437], ["Ge", 0.2465, 0.9968, 0.3439], ["Si", 0.0033, 0.748, 0.3428], ["Ge", 0.2526, 0.5069, 0.3421], ["Si", 0.5012, 0.2449, 0.3406], ["Ge", 0.7542, 0.006, 0.3426], ["Si", 0.5041, 0.7499, 0.3438], ["Ge", 0.7489, 0.5016, 0.3435], ["Si", 0.1223, 0.125, 0.2991], ["Ge", 0.3778, 0.375, 0.2991], ["Si", 0.1223, 0.625, 0.2991], ["Ge", 0.3778, 0.875, 0.2991], ["Si", 0.6223, 0.125, 0.2991], ["Ge", 0.8778, 0.375, 0.2991], ["Si", 0.6223, 0.625, 0.2991], ["Ge", 0.8778, 0.875, 0.2991], ["Si", 0.0027, 0.0, 0.2564], ["Ge", 0.2472, 0.25, 0.2564], ["Si", 0.0027, 0.5, 0.2564], ["Ge", 0.2472, 0.75, 0.2564], ["Si", 0.5027, 0.0, 0.2564], ["Ge", 0.7472, 0.25, 0.2564], ["Si", 0.5027, 0.5, 0.2564], ["Ge", 0.7472, 0.75, 0.2564], ["Si", 0.1223, 0.375, 0.2137], ["Ge", 0.3778, 0.125, 0.2137], ["Si", 0.1223, 0.875, 0.2137], ["Ge", 0.3778, 0.625, 0.2137], ["Si", 0.6223, 0.375, 0.2137], ["Ge", 0.8778, 0.125, 0.2137], ["Si", 0.6223, 0.875, 0.2137], ["Ge", 0.8778, 0.625, 0.2137], ["Si", 0.0027, 0.25, 0.1709], ["Ge", 0.2472, 0.0, 0.1709], ["Si", 0.0027, 0.75, 0.1709], ["Ge", 0.2472, 0.5, 0.1709], ["Si", 0.5027, 0.25, 0.1709], ["Ge", 0.7472, 0.0, 0.1709], ["Si", 0.5027, 0.75, 0.1709], ["Ge", 0.7472, 0.5, 0.1709], ["Si", 0.1223, 0.125, 0.1282], ["Ge", 0.3778, 0.375, 0.1282], ["Si", 0.1223, 0.625, 0.1282], ["Ge", 0.3778, 0.875, 0.1282], ["Si", 0.6223, 0.125, 0.1282], ["Ge", 0.8778, 0.375, 0.1282], ["Si", 0.6223, 0.625, 0.1282], ["Ge", 0.8778, 0.875, 0.1282], ["Si", 0.9978, 0.0013, 0.0864], ["Ge", 0.2461, 0.2542, 0.0858], ["Si", 0.0007, 0.5011, 0.0881], ["Ge", 0.25, 0.7544, 0.082], ["Si", 0.4933, 0.0058, 0.0874], ["Ge", 0.7416, 0.2532, 0.0861], ["Si", 0.5015, 0.506, 0.0814], ["Ge", 0.7471, 0.7475, 0.0846], ["Si", 0.1234, 0.3879, 0.0454], ["Ge", 0.3658, 0.1223, 0.0429], ["Si", 0.1069, 0.8771, 0.042], ["Ge", 0.3897, 0.6436, 0.0342], ["Si", 0.6172, 0.369, 0.0399], ["Ge", 0.8728, 0.127, 0.0452], ["Si", 0.6192, 0.8875, 0.048], ["Ge", 0.8732, 0.6069, 0.0433], ["Si", 0.0019, 0.2536, 0.0089], ["Ge", 0.2049, 0.0297, 0.999], ["Si", 0.994, 0.7349, 0.0043], ["Ge", 0.2156, 0.5433, 0.9996], ["Si", 0.4981, 0.2321, 0.0006], ["Ge", 0.7125, 0.0351, 0.0036], ["Si", 0.5264, 0.7885, 0.9943], ["Ge", 0.7861, 0.4452, 0.9969], ["O", 0.9102, 0.3407, 0.9824], ["La", 0.134, 0.1758, 0.6601], ["O", 0.2695, 0.055, 0.7045], ["O", 0.5393, 0.5114, 0.4697], ["O", 0.4403, 0.22, 0.522], ["O", 0.9944, 0.1842, 0.5282], ["La", 0.5601, 0.7776, 0.5243], ["Si", 0.8885, 0.3296, 0.649], ["O", 0.8584, 0.7238, 0.6844], ["O", 0.8471, 0.8559, 0.8303], ["O", 0.0533, 0.5057, 0.7525], ["O", 0.4005, 0.2477, 0.7331], ["O", 0.3727, 0.6609, 0.553], ["O", 0.7785, 0.5472, 0.6129], ["Si", 0.4498, 0.5756, 0.7144], ["O", 0.5539, 0.4871, 0.7302], ["La", 0.0378, 0.3875, 0.5405], ["Si", 0.322, 0.4093, 0.8438], ["O", 0.6068, 0.1442, 0.9823], ["O", 0.8863, 0.797, 0.9778], ["O", 0.5771, 0.4579, 0.8866], ["La", 0.1556, 0.6417, 0.8975], ["Si", 0.2944, 0.2201, 0.5149], ["O", 0.5986, 0.1552, 0.8338], ["O", 0.3385, 0.7851, 0.9074], ["O", 0.6053, 0.8381, 0.8526], ["O", 0.1884, 0.3747, 0.823], ["O", 0.7388, 0.2904, 0.8987], ["O", 0.9442, 0.5964, 0.8178], ["O", 0.1549, 0.4386, 0.6676], ["O", 0.2193, 0.1046, 0.5342], ["O", 0.2438, 0.4895, 0.9505], ["O", 0.376, 0.4777, 0.6845], ["O", 0.0774, 0.2174, 0.8759], ["La", 0.2927, 0.8407, 0.6761], ["O", 0.9121, 0.0013, 0.8877], ["La", 0.6729, 0.7069, 0.65], ["O", 0.8646, 0.9778, 0.5987], ["O", 0.0853, 0.757, 0.6857], ["O", 0.2479, 0.9924, 0.9477], ["Si", 0.7009, 0.4294, 0.6012], ["O", 0.8941, 0.4406, 0.6816], ["La", 0.4584, 0.4564, 0.5471], ["O", 0.7404, 0.2922, 0.4755], ["Si", 0.3645, 0.917, 0.9274], ["O", 0.2935, 0.0887, 0.7845], ["O", 0.5664, 0.1121, 0.6718], ["O", 0.7609, 0.4457, 0.7929], ["La", 0.0042, 0.5976, 0.6431], ["O", 0.2492, 0.3482, 0.5331], ["O", 0.3216, 0.5403, 0.8656], ["O", 0.7476, 0.3179, 0.6322], ["O", 0.0936, 0.9888, 0.6285], ["O", 0.6332, 0.0392, 0.599], ["Si", 0.0358, 0.6246, 0.78], ["O", 0.6105, 0.5937, 0.5409], ["O", 0.0468, 0.9501, 0.5482], ["La", 0.9046, 0.3274, 0.7465], ["La", 0.4974, 0.6599, 0.8691], ["La", 0.2062, 0.2917, 0.929], ["O", 0.6982, 0.3679, 0.5548], ["O", 0.9544, 0.3337, 0.8216], ["La", 0.7502, 0.5091, 0.4958], ["O", 0.4183, 0.2724, 0.9618], ["O", 0.9172, 0.5706, 0.5315], ["Si", 0.3647, 0.105, 0.7403], ["Si", 0.573, 0.9929, 0.6442], ["O", 0.0981, 0.6576, 0.9792], ["La", 0.535, 0.2066, 0.8993], ["La", 0.7273, 0.0326, 0.7277], ["Si", 0.7343, 0.9452, 0.5793], ["O", 0.4543, 0.9148, 0.6371], ["O", 0.9795, 0.3555, 0.6104], ["La", 0.6454, 0.1675, 0.5247], ["O", 0.7208, 0.9727, 0.5304], ["Si", 0.0666, 0.3452, 0.8517], ["O", 0.6949, 0.2488, 0.7324], ["La", 0.5472, 0.3094, 0.6771], ["Si", 0.9638, 0.795, 0.71], ["Si", 0.0795, 0.0718, 0.521], ["Si", 0.2909, 0.7208, 0.7788], ["La", 0.8518, 0.1571, 0.8503], ["O", 0.0663, 0.0165, 0.4733], ["O", 0.2374, 0.71, 0.6237], ["O", 0.4836, 0.6926, 0.6886], ["O", 0.3751, 0.3807, 0.4364], ["Si", 0.2666, 0.6277, 0.5852], ["O", 0.3417, 0.6098, 0.748], ["O", 0.7376, 0.4895, 0.9479], ["O", 0.1058, 0.2288, 0.7343], ["O", 0.7181, 0.7205, 0.4743], ["Si", 0.7114, 0.813, 0.8186], ["O", 0.5598, 0.4423, 0.6148], ["La", 0.2353, 0.3902, 0.7479], ["O", 0.9259, 0.2097, 0.6742], ["O", 0.7102, 0.6632, 0.8174], ["O", 0.3117, 0.4951, 0.6048], ["O", 0.8977, 0.8694, 0.4475], ["O", 0.3521, 0.3025, 0.8763], ["O", 0.9448, 0.9382, 0.7177], ["O", 0.6773, 0.9126, 0.6676], ["O", 0.4302, 0.0099, 0.8963], ["O", 0.1105, 0.6196, 0.45], ["O", 0.0307, 0.7902, 0.8809], ["O", 0.1426, 0.5904, 0.5612], ["Si", 0.2865, 0.4248, 0.648], ["O", 0.9781, 0.7399, 0.757], ["O", 0.9903, 0.7785, 0.5951], ["La", 0.0859, 0.0361, 0.7636], ["O", 0.967, 0.4289, 0.4659], ["Si", 0.9071, 0.8614, 0.8767], ["O", 0.4017, 0.414, 0.8029], ["O", 0.1678, 0.6618, 0.8003], ["O", 0.0824, 0.4432, 0.8885], ["O", 0.3229, 0.2854, 0.6436], ["O", 0.243, 0.2056, 0.4678], ["O", 0.3914, 0.7511, 0.8133], ["Si", 0.7151, 0.4346, 0.9014], ["La", 0.4723, 0.9711, 0.8155], ["La", 0.0266, 0.7271, 0.5245], ["O", 0.4886, 0.9248, 0.4706], ["O", 0.1016, 0.163, 0.9846], ["O", 0.6222, 0.1109, 0.446], ["O", 0.6684, 0.8878, 0.7788], ["O", 0.2563, 0.8354, 0.7515], ["O", 0.4457, 0.8864, 0.9697], ["O", 0.8031, 0.512, 0.8717], ["O", 0.6852, 0.8094, 0.586], ["La", 0.5843, 0.3282, 0.7854], ["O", 0.8019, 0.7889, 0.9043], ["O", 0.6425, 0.7458, 0.9648], ["Si", 0.0024, 0.9239, 0.5974], ["Si", 0.8064, 0.55, 0.8236], ["Si", 0.7651, 0.8217, 0.9503], ["O", 0.4902, 0.0314, 0.747], ["O", 0.7351, 0.9638, 0.9554], ["O", 0.8954, 0.1188, 0.7793]]}, "structure_after_r2scan": {"lattice_angstrom": [[11.106, 0.0, 0.0], [0.0, 11.106, 0.0], [0.0, 0.0, 32.489]], "sites_fractional": [["Si", 0.9979, 0.9687, 0.4319], ["Ge", 0.2712, 0.2646, 0.4186], ["Si", 0.0251, 0.5092, 0.4297], ["Ge", 0.2343, 0.7367, 0.443], ["Si", 0.5278, 0.0019, 0.4314], ["Ge", 0.7232, 0.2322, 0.4253], ["Si", 0.4781, 0.4767, 0.4257], ["Ge", 0.7739, 0.7741, 0.4274], ["Si", 0.1227, 0.3793, 0.3818], ["Ge", 0.3876, 0.1095, 0.3845], ["Si", 0.1302, 0.8632, 0.3861], ["Ge", 0.372, 0.6364, 0.3879], ["Si", 0.6166, 0.3732, 0.3811], ["Ge", 0.8871, 0.1203, 0.3896], ["Si", 0.6295, 0.8778, 0.3833], ["Ge", 0.8837, 0.6213, 0.3859], ["Si", 0.0014, 0.2484, 0.3431], ["Ge", 0.2453, 0.9961, 0.343], ["Si", 0.0034, 0.7494, 0.3428], ["Ge", 0.2523, 0.5063, 0.3425], ["Si", 0.4995, 0.244, 0.3411], ["Ge", 0.7536, 0.0051, 0.3428], ["Si", 0.5033, 0.7494, 0.3434], ["Ge", 0.7483, 0.5015, 0.3427], ["Si", 0.1223, 0.125, 0.2991], ["Ge", 0.3778, 0.375, 0.2991], ["Si", 0.1223, 0.625, 0.2991], ["Ge", 0.3778, 0.875, 0.2991], ["Si", 0.6223, 0.125, 0.2991], ["Ge", 0.8778, 0.375, 0.2991], ["Si", 0.6223, 0.625, 0.2991], ["Ge", 0.8778, 0.875, 0.2991], ["Si", 0.0027, 0.0, 0.2564], ["Ge", 0.2472, 0.25, 0.2564], ["Si", 0.0027, 0.5, 0.2564], ["Ge", 0.2472, 0.75, 0.2564], ["Si", 0.5027, 0.0, 0.2564], ["Ge", 0.7472, 0.25, 0.2564], ["Si", 0.5027, 0.5, 0.2564], ["Ge", 0.7472, 0.75, 0.2564], ["Si", 0.1223, 0.375, 0.2137], ["Ge", 0.3778, 0.125, 0.2137], ["Si", 0.1223, 0.875, 0.2137], ["Ge", 0.3778, 0.625, 0.2137], ["Si", 0.6223, 0.375, 0.2137], ["Ge", 0.8778, 0.125, 0.2137], ["Si", 0.6223, 0.875, 0.2137], ["Ge", 0.8778, 0.625, 0.2137], ["Si", 0.0027, 0.25, 0.1709], ["Ge", 0.2472, 0.0, 0.1709], ["Si", 0.0027, 0.75, 0.1709], ["Ge", 0.2472, 0.5, 0.1709], ["Si", 0.5027, 0.25, 0.1709], ["Ge", 0.7472, 0.0, 0.1709], ["Si", 0.5027, 0.75, 0.1709], ["Ge", 0.7472, 0.5, 0.1709], ["Si", 0.1223, 0.125, 0.1282], ["Ge", 0.3778, 0.375, 0.1282], ["Si", 0.1223, 0.625, 0.1282], ["Ge", 0.3778, 0.875, 0.1282], ["Si", 0.6223, 0.125, 0.1282], ["Ge", 0.8778, 0.375, 0.1282], ["Si", 0.6223, 0.625, 0.1282], ["Ge", 0.8778, 0.875, 0.1282], ["Si", 0.9991, 0.9998, 0.0867], ["Ge", 0.2481, 0.2525, 0.0858], ["Si", 0.001, 0.4999, 0.0882], ["Ge", 0.2525, 0.7538, 0.0816], ["Si", 0.4935, 0.0047, 0.0874], ["Ge", 0.7425, 0.2523, 0.0861], ["Si", 0.5028, 0.5058, 0.0811], ["Ge", 0.7492, 0.7452, 0.0848], ["Si", 0.1251, 0.3861, 0.0459], ["Ge", 0.3686, 0.1226, 0.042], ["Si", 0.1093, 0.8767, 0.0419], ["Ge", 0.3925, 0.6426, 0.0329], ["Si", 0.619, 0.3685, 0.0394], ["Ge", 0.8761, 0.1262, 0.0456], ["Si", 0.6211, 0.8852, 0.0486], ["Ge", 0.8736, 0.6049, 0.0427], ["Si", 0.0048, 0.2525, 0.0089], ["Ge", 0.2078, 0.0283, 0.9986], ["Si", 0.9994, 0.7309, 0.0047], ["Ge", 0.2202, 0.536, 0.9993], ["Si", 0.5038, 0.2291, 0.9995], ["Ge", 0.7177, 0.0312, 0.0052], ["Si", 0.5318, 0.7892, 0.9937], ["Ge", 0.7875, 0.4423, 0.9955], ["O", 0.9111, 0.3371, 0.9825], ["La", 0.1364, 0.1857, 0.6568], ["O", 0.2738, 0.0631, 0.7006], ["O", 0.5332, 0.5104, 0.469], ["O", 0.4399, 0.2224, 0.5194], ["O", 0.0002, 0.1884, 0.5244], ["La", 0.5552, 0.7794, 0.5248], ["Si", 0.8882, 0.3275, 0.6461], ["O", 0.8584, 0.7253, 0.6815], ["O", 0.848, 0.8582, 0.8297], ["O", 0.0519, 0.5063, 0.7498], ["O", 0.4026, 0.2556, 0.7301], ["O", 0.3684, 0.6631, 0.5463], ["O", 0.7808, 0.5499, 0.6096], ["Si", 0.4499, 0.5856, 0.7099], ["O", 0.5536, 0.4974, 0.7266], ["La", 0.0379, 0.391, 0.5388], ["Si", 0.3227, 0.4139, 0.8407], ["O", 0.6148, 0.1408, 0.9843], ["O", 0.8954, 0.7887, 0.976], ["O", 0.5806, 0.4634, 0.8841], ["La", 0.1532, 0.6389, 0.8964], ["Si", 0.2942, 0.2206, 0.514], ["O", 0.6037, 0.1575, 0.8303], ["O", 0.3399, 0.785, 0.9062], ["O", 0.6063, 0.8381, 0.8489], ["O", 0.1901, 0.3782, 0.8198], ["O", 0.7403, 0.2926, 0.8956], ["O", 0.9485, 0.5965, 0.816], ["O", 0.1565, 0.4425, 0.6638], ["O", 0.2231, 0.1022, 0.5328], ["O", 0.2424, 0.4807, 0.9505], ["O", 0.3763, 0.487, 0.6803], ["O", 0.0917, 0.2133, 0.8721], ["La", 0.288, 0.8516, 0.6702], ["O", 0.9115, 0.0035, 0.8871], ["La", 0.6745, 0.7114, 0.6474], ["O", 0.8666, 0.985, 0.5994], ["O", 0.0864, 0.7515, 0.683], ["O", 0.2522, 0.9896, 0.9479], ["Si", 0.7012, 0.4334, 0.5987], ["O", 0.8949, 0.4394, 0.6782], ["La", 0.4558, 0.4575, 0.5457], ["O", 0.7393, 0.2926, 0.474], ["Si", 0.3689, 0.9162, 0.9259], ["O", 0.2989, 0.0926, 0.7807], ["O", 0.5661, 0.121, 0.6667], ["O", 0.7635, 0.4454, 0.7921], ["La", 0.0021, 0.5967, 0.6408], ["O", 0.2479, 0.3482, 0.532], ["O", 0.3184, 0.5429, 0.864], ["O", 0.7483, 0.3197, 0.6283], ["O", 0.0981, 0.9901, 0.6283], ["O", 0.6346, 0.0433, 0.5948], ["Si", 0.0356, 0.626, 0.777], ["O", 0.6071, 0.5968, 0.5397], ["O", 0.0453, 0.9566, 0.5481], ["La", 0.9069, 0.3286, 0.7437], ["La", 0.4954, 0.6608, 0.8635], ["La", 0.2116, 0.2831, 0.9255], ["O", 0.6952, 0.3716, 0.5523], ["O", 0.9557, 0.3309, 0.8211], ["La", 0.7464, 0.5088, 0.4946], ["O", 0.4274, 0.2666, 0.9598], ["O", 0.9114, 0.5694, 0.5299], ["Si", 0.369, 0.112, 0.7364], ["Si", 0.5705, 0.0005, 0.6399], ["O", 0.1053, 0.6533, 0.9811], ["La", 0.5388, 0.209, 0.8948], ["La", 0.7322, 0.0379, 0.7233], ["Si", 0.7404, 0.9514, 0.5768], ["O", 0.4493, 0.928, 0.6314], ["O", 0.9824, 0.3507, 0.608], ["La", 0.6451, 0.1693, 0.5247], ["O", 0.7348, 0.9828, 0.5281], ["Si", 0.0716, 0.3423, 0.8493], ["O", 0.6971, 0.2532, 0.7298], ["La", 0.547, 0.3173, 0.674], ["Si", 0.9654, 0.7942, 0.7071], ["Si", 0.0825, 0.073, 0.5197], ["Si", 0.2876, 0.7293, 0.7742], ["La", 0.8514, 0.1539, 0.8455], ["O", 0.0696, 0.0127, 0.4723], ["O", 0.2408, 0.7264, 0.6162], ["O", 0.484, 0.7023, 0.6839], ["O", 0.3709, 0.3817, 0.4325], ["Si", 0.2634, 0.6363, 0.5797], ["O", 0.3414, 0.6209, 0.7431], ["O", 0.7405, 0.4859, 0.9466], ["O", 0.1104, 0.2368, 0.7304], ["O", 0.7177, 0.722, 0.4738], ["Si", 0.7145, 0.8144, 0.8155], ["O", 0.561, 0.4489, 0.6127], ["La", 0.2375, 0.4007, 0.7441], ["O", 0.9241, 0.208, 0.6717], ["O", 0.7152, 0.665, 0.814], ["O", 0.3097, 0.5065, 0.6011], ["O", 0.8988, 0.8678, 0.4461], ["O", 0.357, 0.3063, 0.8726], ["O", 0.9492, 0.9377, 0.7138], ["O", 0.6719, 0.9179, 0.6637], ["O", 0.4327, 0.0117, 0.8956], ["O", 0.1111, 0.6179, 0.4466], ["O", 0.03, 0.7905, 0.8808], ["O", 0.1375, 0.5974, 0.5573], ["Si", 0.2881, 0.433, 0.644], ["O", 0.9739, 0.7389, 0.7541], ["O", 0.9874, 0.7843, 0.5944], ["La", 0.0936, 0.0382, 0.7588], ["O", 0.9615, 0.4309, 0.4638], ["Si", 0.9069, 0.8635, 0.8761], ["O", 0.4048, 0.4265, 0.8005], ["O", 0.1685, 0.6648, 0.7959], ["O", 0.0861, 0.4375, 0.8872], ["O", 0.3266, 0.2948, 0.6386], ["O", 0.2406, 0.2064, 0.4668], ["O", 0.3882, 0.7592, 0.8089], ["Si", 0.7179, 0.4371, 0.8988], ["La", 0.4759, 0.9727, 0.8103], ["La", 0.008, 0.7342, 0.5251], ["O", 0.4876, 0.9275, 0.4703], ["O", 0.105, 0.1627, 0.9846], ["O", 0.6199, 0.1127, 0.443], ["O", 0.6743, 0.8907, 0.7758], ["O", 0.2501, 0.8453, 0.748], ["O", 0.4527, 0.8842, 0.9678], ["O", 0.8071, 0.5175, 0.8705], ["O", 0.6909, 0.8154, 0.5823], ["La", 0.5852, 0.3337, 0.7817], ["O", 0.8007, 0.7914, 0.9036], ["O", 0.6504, 0.7435, 0.9667], ["Si", 0.0036, 0.9295, 0.5973], ["Si", 0.8101, 0.5515, 0.8218], ["Si", 0.7721, 0.8188, 0.9504], ["O", 0.4952, 0.0388, 0.7429], ["O", 0.7461, 0.9606, 0.9577], ["O", 0.8987, 0.1201, 0.7756]]}, "definitions": "The barrier for holes is the channel's valence edge less the insulator's, and that for electrons is the insulator's conduction edge less the channel's. By our own rule, the glass's valence edge passes over one filled level for every 20 anions, which in oxides usually puts it 0.2 to 0.7 eV under the highest, and with nitrogen can put it further. Its conduction edge passes over up to as many empty levels that are spread over fewer than ten atoms.", "run_times": ["r²SCAN and HSE06 on the channel's crystal in our DFT code (8 atoms): 40 s on 16 vCPUs (AMD EPYC).", "melt, quench and vibrations of the glass with PET-MAD, 6 runs (99 atoms): 2,179 to 2,580 s each on 4 vCPUs (AMD EPYC).", "r²SCAN relaxation of the glass in our DFT code, 6 runs (99 atoms): 121 to 336 s each on 16 vCPUs (AMD EPYC, Intel Xeon).", "levels of the glass in our DFT code, once with HSE06 and twice with dielectric-dependent PBE0, 6 runs (99 atoms): 197 to 767 s each on 16 vCPUs (AMD EPYC, Intel Xeon).", "melt and quench of the insulator on the channel with PET-MAD, 10 runs (225 atoms): 513 to 2,473 s each on 16 vCPUs (AMD EPYC, Intel Xeon).", "r²SCAN relaxation of the stack in our DFT code, 10 runs (225 atoms): 178 to 400 s each on 16 vCPUs (AMD EPYC, Intel Xeon)."]}